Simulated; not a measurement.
{"formula": "KAuS", "space_group": "Cmcm", "property": "orbital make-up of the electronic states", "method": {"name": "r²SCAN+rVV10, with Löwdin's projections of the states", "program": "our DFT code", "known_error": "In our tests on 61 crystals, our DFT code and VASP agreed within 0.05 eV on a centre and 1 point on a share nine times in ten, but another choice of orbitals often changes a share by 10 to 60% of itself, and typically moves a centre by 0.1 eV, or by 0.3 for an early metal's d and 0.7 for a metal's p."}, "notes": ["Our DFT code projects the states on free atoms' orbitals, made orthogonal by Löwdin's method, and our own script averages over energy, so counts and shares are approximate.", "A shell's centre is the mean energy of the middle 80% of its filled states, over all its element's atoms, and its marks are the means around their 10% and 90% points. Its count includes its share of the bonds, so a formally empty shell has one too.", "Energies are from the valence-band top, and states are counted down to −12 eV, or −17 for K 3p and S 3p. A shell may have gaps between its marks, so its centre is a mean and needn't be a level. Weight in a distant band can pull a mark far out, and the centre too.", "The shares of the highest filled and the lowest empty state are means over any states that are degenerate with them. Those within 0.3 eV can differ, since a flatter band nearby can outweigh that state.", "These states are calculated without spin–orbit coupling, which would split Au 5d.", "The remaining notes are on the crystal's structure and ground state.", "The gap in r²SCAN+rVV10 is typically 20 to 30% too narrow, by our tests.", "With spin–orbit coupling a gap in r²SCAN+rVV10 is usually too narrow, so it needn't be nearer the real one than the gap without."], "caution": "Some of these results are doubtful; see the notes after them.", "structure": {"cell": {"a": 6.237, "b": 7.841, "c": 6.446}, "sites": [["K", "4c", 0, 0.3723, 0.25], ["Au", "4a", 0, 0, 0], ["S", "4c", 0, 0.7872, 0.25]], "relaxed_in": "r²SCAN+rVV10", "starting_structure": "a measured one from the Crystallography Open Database"}, "values": {"filled_shells": {"K 3p": {"electrons_per_atom": 6.0, "centre_eV": -13.73, "lower_mark_eV": -13.9, "upper_mark_eV": -13.5}, "Au 5d": {"electrons_per_atom": 9.6, "centre_eV": -3.44, "lower_mark_eV": -5.0, "upper_mark_eV": -1.9}, "S 3p": {"electrons_per_atom": 5.0, "centre_eV": -2.65, "lower_mark_eV": -5.6, "upper_mark_eV": -0.6}}, "shares_within_0.3_eV_of_the_valence_band_top_percent": {"S 3p": 71, "Au 5d": 25, "the rest": 4}, "shares_within_0.3_eV_of_the_conduction_band_bottom_percent": {"S 3p": 7, "Au 5d": 6, "the rest": 87}, "shares_of_the_highest_filled_state_percent": {"S 3p": 76, "Au 5d": 22, "the rest": 1}, "shares_of_the_lowest_empty_state_percent": {"Au 5d": 3, "S 3p": 2, "the rest": 95}}, "ground_state": {"method": "r²SCAN+rVV10", "program": "our DFT code", "energy_above_hull_meV_per_atom": 0, "magnetic_order": "none"}, "notes_on_the_results": {"notes": ["The highest energy at which K 3p holds most of the states is −13.63 eV, and the next band begins 0.20 eV above that.", "The rest of the states lies in shells that aren't named, such as most elements' outer s, or in no orbital, as between the atoms. At the conduction-band bottom it is so large that the named shells are a poor description. Most metals' empty p shells aren't projected on, so their neighbours' counts and shares take in part of that weight.", "The remaining notes are on the crystal's structure and ground state.", "Only estimates put some other structures of this formula higher, so one may still be lower. They rest partly on a stored DFT result in our DFT code's r²SCAN, shifted by a fit to the scale of our DFT code's r²SCAN+rVV10, and partly on a structure that a learned potential relaxed, and DFT didn't."]}, "run_times": {"this_property": ["Our DFT code, r²SCAN+rVV10 single point with density of states (6 atoms, 100 k-points, 1,296-point k-mesh for the density of states): 9 s on 16 vCPUs (AMD EPYC)."]}}